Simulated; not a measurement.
{"formula": "TaW8", "space_group": "I4/mmm", "property": "orbital make-up of the electronic states", "method": {"name": "r²SCAN, with Löwdin's projections of the states", "program": "our DFT code", "known_error": "In our tests on 61 crystals, our DFT code and VASP agreed within 0.05 eV on a centre and 1 point on a share nine times in ten, but another choice of orbitals often changes a share by 10 to 60% of itself, and typically moves a centre by 0.1 eV, or by 0.3 for an early metal's d and 0.7 for a metal's p."}, "notes": ["Our DFT code projects the states on free atoms' orbitals, made orthogonal by Löwdin's method, and our own script averages over energy, so counts and shares are approximate.", "A shell's centre is the mean energy of the middle 80% of its filled states, over all its element's atoms, and its marks are the means around their 10% and 90% points. Its count includes its share of the bonds, so a formally empty shell has one too.", "Energies are from the Fermi level, and states are counted down to −17 eV. A shell may have gaps between its marks, so its centre is a mean and needn't be a level. Weight in a distant band can pull a mark far out, and the centre too.", "Densities of states are of both spins, and are converged to about 5%, except beside narrow peaks and in dips. Those at the Fermi level are averaged over about 0.1 eV, so beside a steep edge they take in its tail.", "The rest of the states lies in shells that aren't named, such as most elements' outer s, or in no orbital, as between the atoms. Most metals' empty p shells aren't projected on, so their neighbours' counts and shares take in part of that weight.", "These states are calculated without spin–orbit coupling, which would split Ta 5d and W 5d."], "structure": {"cell": {"a": 9.546, "c": 3.183}, "sites": [["Ta", "2a", 0, 0, 0], ["W", "8h", 0.3313, 0.3313, 0], ["W", "8i", 0.3339, 0, 0]], "relaxed_in": "r²SCAN", "starting_structure": "a calculated one from the Alexandria database"}, "values": {"filled_shells": {"Ta 5d": {"electrons_per_atom": 4.0, "centre_eV": -2.75, "lower_mark_eV": -5.2, "upper_mark_eV": -1.0}, "W 5d": {"electrons_per_atom": 4.9, "centre_eV": -3.03, "lower_mark_eV": -5.3, "upper_mark_eV": -1.2}}, "states_at_the_fermi_level_per_eV_per_atom": 0.35, "mean_states_per_eV_per_atom_in_ranges_from_the_fermi_level": {"−1.5 to 0 eV": 0.58, "−0.3 to 0 eV": 0.35, "0 to 0.3 eV": 0.36, "0 to 1.5 eV": 0.56}, "shares_at_the_fermi_level_percent": {"W 5d": 72, "Ta 5d": 10, "the rest": 18}, "states_at_the_fermi_level_per_eV_per_atom_of_its_element": {"Ta 5d": 0.3, "W 5d": 0.29}}, "ground_state": {"method": "r²SCAN", "program": "our DFT code", "energy_above_hull_meV_per_atom": 0, "magnetic_order": "none"}, "notes_on_the_results": {"notes": ["Within 1.5 eV of the Fermi level the density of states, per eV and atom and averaged over about 0.1 eV, is highest (1.21) at the lower end of that range. Within 1.5 eV of the Fermi level it is lowest (0.30) at −0.40 eV."]}, "run_times": {"this_property": ["Our DFT code, r²SCAN single point with density of states (9 atoms, 12×12×12 k-mesh, 22×22×22 k-mesh for the density of states): 52 s on 16 vCPUs (AMD EPYC)."]}}